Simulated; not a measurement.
{"formula": "Y5Co", "space_group": "C2/m", "property": "electric field gradients and quadrupole couplings", "method": {"name": "r²SCAN", "program": "dft", "known_error": "In our tests on 74 crystals, none a known magnet or with a U, 83 quadrupole couplings lay typically 10% from the measured ones, but small ones can be far off, and in four salts with nearly degenerate d orbitals Fe's Mössbauer splittings were mostly 1.6 to 3 times too large."}, "notes": ["The gradients are those of the magnetic state, whose order, uneven filling of the orbitals or slight distortion can give a site a gradient or an asymmetry that the structure's symmetry forbids.", "The remaining notes are on the crystal's structure and ground state.", "r²SCAN puts the magnetic metals Cr, Fe and Co too low in energy beside many of their compounds, so one that has been made can seem unstable, most of all where that element is among its competing phases.", "r²SCAN can give a metal moments that are too large, or that the real one lacks, and can choose the wrong order."], "caution": "Some of these results are doubtful; see the notes after them.", "values": {"sites": null}, "structure": {"cell": {"a": 12.271, "b": 3.577, "c": 8.514, "beta": 112.08}, "sites": [["Y", "2a", 0, 0, 0], ["Y", "4i", 0.3353, 0, 0.2175], ["Y", "4i", 0.3705, 0, 0.6311], ["Co", "2c", 0, 0, 0.5]], "relaxed_in": "r²SCAN", "starting_structure": "a calculated one from the Alexandria database"}, "ground_state": {"method": "r²SCAN", "program": "dft", "energy_above_hull_meV_per_atom": 44, "magnetic_order": "antiferromagnetic"}, "notes_on_the_results": {"notes": ["The gradients are for atoms at rest. Vzz is the tensor's principal value of largest size, in 10²¹ V/m², and η its asymmetry. C_Q is the size of eQVzz/h, for ⁵⁹Co, which has spin 7/2 and Q = +420 mb (Stone, IAEA, INDC(NDS)-0833, 2021). A site's number counts its element's sites in the structure's order. None is given as a value, since a gradient at Co didn't settle.", "The gradient at Co didn't settle, since its Vzz of about −1.19 changes by 0.68 on a coarser mesh of k-points.", "Vzz at other sites: Y1 +3.51, Y2 −3.03, Y3 +6.62.", "At another element's site that isn't called unsure, a coarser mesh of k-points may change the gradient by up to a quarter, or by 0.04 × 10²¹ V/m² where it is small."]}, "run_times": {"this_property": ["r²SCAN single point with electric field gradients, with its SCF unconverged, 2 runs (12 atoms, 576 k-points, spin-polarised): 7.6 to 14 min each on 16 vCPUs (AMD EPYC).", "r²SCAN single point with electric field gradients (12 atoms, 576 k-points, spin-polarised): 8.1 min on 32 vCPUs (AMD EPYC).", "r²SCAN single point with electric field gradients (12 atoms, 300 k-points, spin-polarised): 11 min on 16 vCPUs (AMD EPYC).", "Together these used 13 vCPU-hours."]}}